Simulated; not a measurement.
{"formula": "CsFePuS3", "space_group": "P2_1/m", "property": "band gap", "method": {"name": "HSE06, without phonons or spin–orbit coupling", "program": "dft", "known_error": "We have no test on such magnets, and in our tests on four magnetic dioxides of actinides HSE06 missed the measured gap by 0.3 eV on average."}, "notes": ["The least direct gap is taken within one spin.", "HSE06 can open a false gap in a magnetic chalcogenide, pnictide or intermetallic compound of V, Cr, Fe, Co or Ni that is really a metal, or make a real gap far too wide: in one of our tests three times the measured one.", "HSE06 with spin–orbit coupling isn't set up here for magnets.", "Spin–orbit coupling, which is left out, splits a partly filled f shell, and may change this gap markedly.", "Coordinates of k are in the reciprocal axes of the conventional cell.", "The remaining notes are on the crystal's structure and ground state.", "A partly filled 5f shell has several states in r²SCAN, and a calculation can end in one that is up to 0.1 eV per atom above the lowest, with another gap and another ranking of the magnetic orders.", "r²SCAN puts the filled 5f levels of plutonium too high and the empty ones too low, which can close a gap, and then makes its magnetic order unreliable.", "r²SCAN+rVV10 can give a metal moments that are too large, or that the real one lacks, and can choose the wrong order.", "r²SCAN puts the magnetic metals Cr, Fe and Co too low in energy beside many of their compounds, so this crystal's energy above the hull may be too high."], "caution": "Some of these results are doubtful; see the notes after them.", "structure": {"cell": {"a": 9.479, "b": 4, "c": 9.612, "beta": 110.6}, "sites": [["Cs", "2e", 0.2067, 0.25, 0.2347], ["Fe", "2e", 0.0712, 0.25, 0.5898], ["Pu", "2e", 0.6679, 0.25, 0.1555], ["S", "2e", 0.127, 0.25, 0.8416], ["S", "2e", 0.5326, 0.25, 0.8495], ["S", "2e", 0.8126, 0.25, 0.4659]], "relaxed_in": "r²SCAN+rVV10", "starting_structure": "a calculated one from the Alexandria database"}, "values": {"band_gap_eV": 1.35, "gap_type": "indirect", "valence_top_at": "zone-boundary point k = (0, 0, 0.5)", "conduction_bottom_at": "zone-boundary point k = (0, 0.5, 0)", "least_direct_gap_eV": 1.78, "least_direct_gap_at": "zone-boundary point k = (0, 0, 0.5)", "band_gap_with_spin_orbit_eV": null}, "ground_state": {"method": "r²SCAN+rVV10", "program": "dft", "energy_above_hull_meV_per_atom": 34, "band_gap_eV": 0.0, "band_gap_with_spin_orbit_eV": 0.0, "magnetic_order": "ferrimagnetic", "kind_of_order_is_decided_in_this_method": false}, "notes_on_the_results": {"notes": ["Both edges belong to the majority spin.", "HSE06's state is the lower of two that were found with the d or f orbitals filled differently, by 10 meV per atom.", "The structure was relaxed as a metal's, since r²SCAN+rVV10 leaves it no gap.", "The remaining notes are on the crystal's structure and ground state.", "The ground state's moments on plutonium are the spins alone, without the orbital moments that spin–orbit coupling brings. The real moments on plutonium, and their order, may be quite different, or they may vanish.", "The magnetic order is undecided, since the lowest states are too close to rank with confidence.", "The ground state's bands, in r²SCAN+rVV10, touch or overlap only slightly, and that functional can close a real gap.", "Spin–orbit coupling takes the ground state's density of states at the Fermi level from 0.12 to 0.16 per eV per atom."]}, "run_times": {"this_property": ["HSE06 single point with band energies (12 atoms, 48 k-points, bands at 7 k-points, spin-polarised): 31 min on 16 vCPUs (Intel Xeon).", "HSE06 single point with band energies (12 atoms, 48 k-points, bands at 7 k-points, spin-polarised): 15 min on 32 vCPUs (Intel Xeon).", "PBEsol+U single point, 2 runs (12 atoms, 12 k-points, spin-polarised): 33 to 37 s each on 4 vCPUs (Intel Xeon).", "PBEsol+U search for the lowest filling of the orbitals (12 atoms, 12 k-points, spin-polarised, light settings): 4.1 min on 4 vCPUs (Intel Xeon).", "Together these used 17 vCPU-hours."]}}